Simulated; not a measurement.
{"material": "amorphous AlN", "defect": "interstitial Co", "method": "These results are calculated by density functional theory, in the hybrid HSE06 unless a key names another functional. The film is modelled by 6 periodic cells, with no surface, which were chosen from 12 for a low energy and a wide gap. First the learned potential PET-MAD-S 1.6 quenched them from the melt at about 100 K/ps, with springs to keep hot anions from pairing. r²SCAN then aged each by keeping whichever of over 100 local disturbances lowered it, and r²SCAN+rVV10 relaxed it to zero stress. Plain r²SCAN then relaxed its atoms once more. Each site is a random hollow of a cell. The film only relaxes about the defect, and isn't melted or annealed with it, so an impurity that was there during growth may be bonded otherwise. The search can move the defect by a bond or more, and to another place at each charge. Our plane-wave PAW DFT code relaxed each charge at fixed volume and spin, first in r²SCAN (500 eV) from distorted starts and from the neighbouring charges' structures, and then in HSE06 (450 eV) from the best of those, at the k-point (¼, ¼, ¼), with Γ too for the band edges. Spin–orbit coupling and zero-point motion are left out. Charged cells have Kumagai and Oba's correction, and vertical levels that of Gake et al., both in our own code, with the film's dielectric constants from perturbation theory in r²SCAN, at Γ in one to three of its cells.", "known_error": "In our tests, mostly on vacancies, H and main-group guests in oxides and nitrides, a site's thermodynamic level in HSE06 moved by 0.05 eV in VASP at the same structures (root mean square), by 0.2 in a cell four times as large, and by 0.2 with 60% more starts, which moved a mean of six sites by 0.1. Most hardly moved, and a few by 1 eV or more. Those starts moved HSE06's vertical levels by 0.4 eV, and formation energies in both HSE06 and r²SCAN by 0.2, apart from two sites in Si₃N₄. Where we compared them, HSE06's gaps of such cells lay from about 1.5 eV under measured ones (SiO₂ and AlN) to about 1 over (Nb₂O₅), so whether a level near an edge is in a real film's gap isn't settled.", "check_against_measurements": "We found no measured level of an identified defect in an amorphous nitride. In HSE06, eleven vertical levels in amorphous oxides were 0.9 eV from measured absorption, photoemission and detrapping energies (root mean square), which misses our bar of 0.6, though an absorption also has the attraction that these leave out. The error in a change was 1.2 eV, against 2.1 for predicting none. HSE06's thermodynamic levels in two silicate glasses failed against redox potentials in melts: under 80% of pairs were in order, and changes were worse than predicting none. A melt compensates each charge and these cells don't, and the errors follow the defect's charge, by about 1 eV for each unit.", "definitions": "A level is the Fermi level at which two relaxed charges are equal in energy, whatever barrier lies between them. A vertical level keeps the atoms of its first charge, and has no attraction between electron and hole. Each method's edges are its own highest filled and lowest empty levels of the same cell with nothing added. They can be tail states, and they and the film's own traps can lie on the miscoordinated atoms that a fast quench leaves. U is the level at which a charge gains an electron less that at which it loses one. It is given only at sites where every carrier is on or beside the defect, and the spin on the Co changes in both steps with no bond between anions made or broken, so its mean needn't be the difference of the mean levels. A carrier counts as spread if under about half of it lies in a sphere of 15 atoms' volume. So small a cell can't hold a shallow, hydrogen-like state. A state with no unpaired electron is spin-restricted. Each method has its own state of each charge, which is the lowest that it found, except that one with a spread carrier has to be 0.7 eV lower to count, and one with a carrier trapped elsewhere 0.5 eV. Charges that weren't tried can be lower, as the film itself can trap further carriers. A bond is any contact within 0.45 Å of the covalent radii's sum that no third atom bridges at over 80°. Formation energies have the Fermi level at the method's own valence edge, and exchange atoms with fcc Co. They leave out what the glass itself gained, where undoing the defect shows a gain. If the Co held all the change, its formal valence would be the charge. An atom's spin or share is that in its Voronoi cell.", "charges_tried": ["+3", "+2", "+1", "0"], "charges_left_out_as_too_large_for_the_cell": ["+4"], "site": "3 of 6", "place_angstrom": [1.75, 1.97, 6.08], "the_host_cells_atoms_by_number_of_bonds_in_r2scan": {"Al": {"4": 52, "5": 2}, "N": {"3": 3, "4": 48, "5": 3}}, "structure_before_relaxing_made_from_the_r2scan_host": {"lattice_angstrom": [[10.705, 0.008, -0.05], [0.007, 10.596, -0.036], [-0.052, -0.034, 10.426]], "positions_angstrom": {"Al1": [0.18, 5.6, 6.19], "Al2": [9.74, 8.95, 0.03], "Al3": [0.81, 7.41, 4.49], "Al4": [8.64, 6.79, 5.51], "Al5": [7.85, 10.58, 8.71], "Al6": [9.98, 5.23, 3.28], "Al7": [3.62, 3.82, 0.92], "Al8": [7.0, 4.4, 2.62], "Al9": [1.84, 9.58, 0.05], "Al10": [10.07, 8.92, 7.12], "Al11": [5.59, 8.86, 8.34], "Al12": [6.46, 2.64, 7.84], "Al13": [5.96, 7.33, 3.9], "Al14": [3.19, 8.7, 2.7], "Al15": [0.47, 6.68, 9.17], "Al16": [4.3, 9.15, 5.43], "Al17": [2.91, 1.41, 4.51], "Al18": [7.41, 5.04, 7.98], "Al19": [2.12, 4.31, 3.84], "Al20": [-0.01, 2.29, 3.28], "Al21": [10.33, 1.39, 9.77], "Al22": [5.8, 7.03, 6.64], "Al23": [6.03, 1.78, 0.34], "Al24": [1.86, 9.56, 5.66], "Al25": [9.73, 3.55, 8.34], "Al26": [4.44, 5.4, 8.62], "Al27": [6.27, 4.8, 10.29], "Al28": [8.94, 8.24, 2.96], "Al29": [2.64, 1.92, 9.81], "Al30": [7.32, 9.58, 5.58], "Al31": [3.19, 8.3, 8.06], "Al32": [1.85, 4.06, 8.41], "Al33": [8.57, 0.94, 3.85], "Al34": [0.53, 4.23, 0.77], "Al35": [9.81, 0.95, 6.47], "Al36": [3.13, 6.24, 6.01], "Al37": [1.28, 0.94, 7.89], "Al38": [5.68, 10.45, 3.06], "Al39": [5.76, 1.91, 4.73], "Al40": [8.4, 3.54, 5.39], "Al41": [3.64, 7.24, 0.07], "Al42": [3.62, 3.23, 6.63], "Al43": [4.62, 9.96, 0.2], "Al44": [8.93, 6.2, 0.75], "Al45": [4.25, 5.97, 2.02], "Al46": [0.58, 10.03, 2.76], "Al47": [4.13, 0.78, 7.37], "Al48": [8.62, 3.26, 1.11], "Al49": [0.91, 7.22, 1.64], "Al50": [5.06, 4.71, 4.13], "Al51": [3.23, 1.11, 2.06], "Al52": [6.83, 8.67, 0.51], "Al53": [8.11, 7.39, 8.66], "Al54": [8.48, 0.32, 1.46], "N55": [9.85, 3.17, 10.23], "N56": [0.58, 10.27, 6.71], "N57": [6.72, 3.4, 0.99], "N58": [0.59, 3.99, 2.74], "N59": [9.0, 1.91, 2.27], "N60": [4.45, 5.41, 0.15], "N61": [7.79, 5.81, 9.69], "N62": [6.46, 10.6, 1.27], "N63": [7.19, 8.9, 9.14], "N64": [4.9, 6.19, 5.27], "N65": [6.61, 1.32, 9.07], "N66": [4.46, 1.24, 3.45], "N67": [10.4, 7.02, 3.04], "N68": [0.54, 9.0, 1.15], "N69": [2.75, 3.11, 5.08], "N70": [5.2, 2.13, 6.54], "N71": [2.11, 7.81, 9.44], "N72": [4.82, 8.82, 3.64], "N73": [5.82, 8.92, 6.45], "N74": [8.43, 8.01, 1.15], "N75": [1.66, 8.97, 3.89], "N76": [5.11, 8.23, 0.43], "N77": [7.69, 7.96, 4.39], "N78": [6.9, 0.4, 4.43], "N79": [9.37, 5.09, 5.05], "N80": [5.91, 5.89, 2.78], "N81": [3.18, 10.01, 1.32], "N82": [4.1, 2.0, 0.57], "N83": [2.02, 3.67, 10.25], "N84": [10.42, 1.91, 7.93], "N85": [4.74, 7.16, 8.19], "N86": [9.12, 0.07, 10.19], "N87": [3.3, 0.11, 5.81], "N88": [2.81, 7.11, 1.82], "N89": [0.28, 5.02, 7.99], "N90": [6.64, 3.56, 4.31], "N91": [1.51, 1.14, 3.07], "N92": [8.14, 3.51, 7.27], "N93": [2.87, 8.1, 6.28], "N94": [10.35, 7.49, 5.97], "N95": [7.57, 6.6, 7.03], "N96": [9.39, 10.05, 2.99], "N97": [3.17, 4.89, 7.42], "N98": [8.66, 4.9, 2.04], "N99": [3.66, 4.38, 2.74], "N100": [1.35, 0.59, 9.76], "N101": [5.85, 4.27, 8.54], "N102": [9.58, 2.03, 4.94], "N103": [4.12, 9.98, 8.68], "N104": [2.76, 2.12, 7.95], "N105": [9.89, 8.01, 8.79], "N106": [0.11, 6.04, 0.43], "N107": [8.57, 10.18, 6.89], "N108": [1.65, 5.79, 4.98], "Co109": [1.75, 1.97, 6.08]}}, "gap_in_hse06_ev": 3.42, "gap_in_r2scan_ev": 2.65, "levels": [{"charges": "+3/+2", "above_valence_edge_in_hse06_ev": 0.21, "below_conduction_edge_in_hse06_ev": 3.21, "above_valence_edge_in_r2scan_ev": -0.29, "notes_on_hse06": ["Here a carrier lies mainly on the film's atoms beyond the defect's first neighbours at charge +3, in a trap that the film has anyway or that the defect made."]}, {"charges": "+2/+1", "above_valence_edge_in_hse06_ev": 0.66, "below_conduction_edge_in_hse06_ev": 2.77, "above_valence_edge_in_r2scan_ev": -0.13}, {"charges": "+1/0", "above_valence_edge_in_hse06_ev": 2.84, "below_conduction_edge_in_hse06_ev": 0.59, "above_valence_edge_in_r2scan_ev": 1.94}], "vertical_levels": [{"from_charge": "+2", "to_charge": "+1", "above_valence_edge_in_hse06_ev": 1.44, "below_conduction_edge_in_hse06_ev": 1.99}, {"from_charge": "+1", "to_charge": "+2", "above_valence_edge_in_hse06_ev": -0.23, "below_conduction_edge_in_hse06_ev": 3.66, "notes_on_hse06": ["Here it lies within the valence band."]}, {"from_charge": "0", "to_charge": "+1", "above_valence_edge_in_hse06_ev": 2.11, "below_conduction_edge_in_hse06_ev": 1.31}], "u_by_charge_in_hse06_ev": {"+1": 2.18}, "states_in_hse06": [{"charge": "+3", "unpaired_electrons": 2, "carriers": "some trapped elsewhere in the film", "lowest_of_the_charges_tried_at_fermi_levels": "below 0.21 eV", "formation_energy_in_r2scan_ev": 0.76, "correction_included_in_hse06_ev": 2.08, "bonds_of_the_added_Co": "N at 1.94, N at 2.03, N at 2.15, Al at 2.92 Å", "atoms_with_most_spin": [{"atom": "Co109", "spin": 2.66}, {"atom": "N76", "spin": -0.76, "from_the_added_atom_angstrom": 8.4, "bonds": "Al at 1.84, Al at 1.87, Al at 1.91 Å"}], "other_minima": [{"uncorrected_energy_over_this_in_hse06_ev": 0.0, "unpaired_electrons": 4}], "unpaired_electrons_tried_in_either_method": [0, 2, 4], "starts": {"HSE06": 4, "r²SCAN": 19}, "largest_force_ev_per_angstrom": 0.009, "relaxed_positions_of_atoms_that_moved_over_0.15_angstrom": {"Al20": [0.04, 2.26, 3.08], "Al43": [4.62, 10.09, 0.09], "N69": [2.33, 2.98, 5.19], "N84": [10.52, 1.99, 7.79], "Co109": [0.57, 2.78, 5.98]}}, {"charge": "+2", "unpaired_electrons": 3, "carriers": "on or beside the defect", "lowest_of_the_charges_tried_at_fermi_levels": "above 0.21 eV and below 0.66 eV", "formation_energy_in_r2scan_ev": 0.46, "correction_included_in_hse06_ev": 1.17, "bonds_of_the_added_Co": "N at 1.94, N at 2.03, N at 2.15, Al at 2.91 Å", "atoms_with_most_spin": [{"atom": "Co109", "spin": 2.66}], "other_minima": [{"uncorrected_energy_over_this_in_hse06_ev": 0.37, "unpaired_electrons": 1, "carriers": "some trapped elsewhere in the film"}], "unpaired_electrons_tried_in_either_method": [1, 3], "starts": {"HSE06": 2, "r²SCAN": 18}, "largest_force_ev_per_angstrom": 0.008, "relaxed_positions_of_atoms_that_moved_over_0.15_angstrom": {"Al20": [0.03, 2.27, 3.08], "N69": [2.34, 2.98, 5.2], "N84": [10.54, 2.02, 7.77], "Co109": [0.56, 2.8, 5.96]}}, {"charge": "+1", "unpaired_electrons": 2, "carriers": "on or beside the defect", "lowest_of_the_charges_tried_at_fermi_levels": "above 0.66 eV and below 2.84 eV", "formation_energy_in_r2scan_ev": 0.33, "correction_included_in_hse06_ev": 0.39, "bonds_of_the_added_Co": "N at 1.89, N at 1.99, Al at 2.58 Å", "atoms_with_most_spin": [{"atom": "Co109", "spin": 1.96}], "unpaired_electrons_tried_in_either_method": [0, 2, 4], "starts": {"HSE06": 1, "r²SCAN": 13}, "largest_force_ev_per_angstrom": 0.042, "relaxed_positions_of_atoms_that_moved_over_0.15_angstrom": {"Al20": [0.08, 2.29, 3.05], "N69": [2.46, 3.01, 5.14], "Co109": [0.63, 2.73, 5.54]}}, {"charge": "0", "unpaired_electrons": 1, "carriers": "on or beside the defect", "lowest_of_the_charges_tried_at_fermi_levels": "above 2.84 eV", "formation_energy_in_r2scan_ev": 2.27, "bonds_of_the_added_Co": "N at 1.92, N at 2.04, Al at 2.49, Al at 2.82 Å", "atoms_with_most_spin": [{"atom": "Co109", "spin": 1.25}], "other_minima": [{"uncorrected_energy_over_this_in_hse06_ev": -0.2, "unpaired_electrons": 3, "carriers": "some trapped elsewhere in the film"}], "unpaired_electrons_tried_in_either_method": [1, 3], "starts": {"HSE06": 2, "r²SCAN": 14}, "largest_force_ev_per_angstrom": 0.022, "relaxed_positions_of_atoms_that_moved_over_0.15_angstrom": {"Al1": [0.2, 5.42, 6.13], "N69": [2.53, 3.03, 5.12], "Co109": [0.69, 2.7, 5.58]}}]}